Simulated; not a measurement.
{"formula": "ZnSe", "space_group": "F-43m", "property": "a dopant's or impurity's charge states, levels and formation energy", "of": {"defect": "interstitial Co"}, "series": ["Guests between the atoms in ZnSe (F-43m)", "Co between the atoms in different crystals"], "results": {"r²SCAN": {"method": {"name": "r²SCAN supercell at one k-point, searched from several starting structures in PBEsol, corrected for its size, and set against HSE06's band edges, with the energies of the states that are stable or nearly so from a larger supercell of 128 atoms", "program": "VASP 6.6.1 for the supercells and the alignment of the band edges, and our DFT code for the host's permittivities, gap in HSE06 and competing phases, with our own scripts for the search, the relaxations and the size correction", "known_error": "As it's run here, against 10 measured levels of interstitials (all in Si or Ge), this method was 0.08 eV off on average, or 7% of the gap (18% at worst), where guessing mid-gap is 27% off. Any that it didn't find in the gap (2) count as at its edge. That passed our mark. The tests of the method as it's run here weren't blind: the calculation, and our rules for which values count, were refined after results on those cases had been seen, though nothing was fitted to them. Formation energies were checked only for 8 interstitial 3d metals in Si, and were 0.43 eV (16%) from measured ones on average, and mostly too low.", "formation_energies": "They are VASP's, all lowered by 0.06 eV, which is our DFT code's difference from it on single points at a charge of +1, each with its own elements. That is because VASP's PAW files here are lighter."}, "values": {"host_band_gap_in_HSE06_eV": 2.42, "stable_charges": [2, 1, 0], "further_charges_may_be_stable": true, "transition_levels": [{"charges": "+2/+1", "above_valence_band_eV": 0.42, "below_conduction_band_eV": 2.0}, {"charges": "+1/0", "above_valence_band_eV": null, "below_conduction_band_eV": null}], "formation_energy_with_fermi_level_at_valence_band_top_eV": {"+2": 0.1, "+1": 0.51, "0": null, "-1": 5.79}, "formation_energy_with_fermi_level_in_mid_gap_eV": 1.72, "growth_for_these_energies": {"favours_the_defect": "most", "chemical_potentials_from_elements_at_0_K_eV": {"Co": 0.0}, "in_equilibrium_with": ["elemental Co"]}, "unpaired_electrons": {"+2": 3, "+1": 2}, "capture_of_a_carrier": {"charge_before": 2, "captures": "electron", "zero_phonon_line_eV": 2.0, "relaxation_energy_eV": 0.58, "mean_phonon_energy_meV": null, "huang_rhys_factor": null, "classical_barrier_to_nonradiative_capture_eV": null, "emission_peak_if_radiative_eV": 1.43, "emission_width_at_300_K_eV": null}}, "bader_charges": {"method": "Bader's partition of r²SCAN's density in our DFT code, on VASP's structures and spins, in units of e. They are usually much smaller than formal charges.", "by_the_cell's_charge": {"+2": {"guest": 0.78, "nearest_neighbours": [{"element": "Zn", "count": 1, "mean_charge": 0.84, "in_the_perfect_crystal": 0.84}, {"element": "Se", "count": 4, "mean_charge": -0.84, "in_the_perfect_crystal": -0.84}]}, "+1": {"guest": 0.53, "nearest_neighbours": [{"element": "Zn", "count": 4, "mean_charge": 0.8, "in_the_perfect_crystal": 0.84}, {"element": "Se", "count": 6, "mean_charge": -0.83, "in_the_perfect_crystal": -0.84}]}}}, "second_code": {"method": "Our DFT code repeated the stable states in r²SCAN as single points on VASP's structures and spins, with its own PAW files and its own energies of the elements. It then searched each for a lower electronic state, with the spin free and the atoms held. The structures, the band edges, any change in a larger supercell and any hydrogen-like estimate are taken from the first calculation, so those aren't checked.", "levels_above_valence_band": {"(+2/+1)": {"VASP_eV": 0.42, "dft_eV": 0.41, "difference_as_percent_of_the_gap": -0.4}}, "formation_energy_from_the_elements_in_mid_gap": {"VASP_eV": 1.78, "dft_eV": 1.73, "difference_as_percent": -3.1}, "search_by_charge": {"+2": "It found no state more than 0.05 eV lower.", "+1": "It found no state more than 0.05 eV lower."}}}, "HSE06": {"method": {"name": "HSE06 supercell at one k-point, with the atoms relaxed from where r²SCAN left them after a search in PBEsol, and corrected for its size, with r²SCAN's changes of energy in a larger supercell of 128 atoms", "program": "Our DFT code, after the semilocal runs in VASP 6.6.1, with our own scripts for the search, the relaxations and the size correction", "known_error": "As it's run here, against 9 measured levels of interstitials (all in Si or Ge), this method was 0.13 eV off on average, or 12% of the gap (28% at worst), where guessing mid-gap is 26% off. Any that it didn't find in the gap (2) count as at its edge. That missed our pass mark, since it lacked over a fifth of the levels. It gave no value for 1 more. The tests of the method as it's run here weren't blind: the calculation, and our rules for which values count, were refined after results on those cases had been seen, though nothing was fitted to them."}, "values": {"host_band_gap_eV": 2.42, "stable_charges": [2, 1, 0], "further_charges_may_be_stable": true, "transition_levels": [{"charges": "+2/+1", "above_valence_band_eV": 0.49, "below_conduction_band_eV": 1.93}, {"charges": "+1/0", "above_valence_band_eV": null, "below_conduction_band_eV": null}], "capture_of_a_carrier": {"charge_before": 2, "captures": "electron", "zero_phonon_line_eV": 1.93, "relaxation_energy_eV": 0.62, "mean_phonon_energy_meV": null, "huang_rhys_factor": null, "classical_barrier_to_nonradiative_capture_eV": null, "emission_peak_if_radiative_eV": 1.31, "emission_width_at_300_K_eV": null}}}, "DD-RSH-CAM": {"method": {"name": "DD-RSH-CAM supercell at one k-point, with the atoms relaxed from where r²SCAN left them after a search in PBEsol, and corrected for its size, with r²SCAN's changes of energy in a larger supercell of 128 atoms", "program": "Our DFT code, after the semilocal runs in VASP 6.6.1, with our own scripts for the search, the relaxations and the size correction", "known_error": "As it's run here, against 9 measured levels of interstitials (all in Si or Ge), this method was 0.23 eV off on average, or 20% of the gap (54% at worst), and mostly too high, where guessing mid-gap is 26% off. Any that it didn't find in the gap (2) count as at its edge. That missed our pass mark, since it lacked over a fifth of the levels. It gave no value for 1 more. The tests of the method as it's run here weren't blind: the calculation, and our rules for which values count, were refined after results on those cases had been seen, though nothing was fitted to them."}, "values": {"host_band_gap_eV": 3.08, "stable_charges": [2, 1, 0], "further_charges_may_be_stable": true, "transition_levels": [{"charges": "+2/+1", "above_valence_band_eV": 1.66, "below_conduction_band_eV": 1.42}, {"charges": "+1/0", "above_valence_band_eV": null, "below_conduction_band_eV": null}], "capture_of_a_carrier": {"charge_before": 1, "captures": "hole", "zero_phonon_line_eV": 1.66, "relaxation_energy_eV": 0.58, "mean_phonon_energy_meV": null, "huang_rhys_factor": null, "classical_barrier_to_nonradiative_capture_eV": null, "emission_peak_if_radiative_eV": 1.08, "emission_width_at_300_K_eV": null}}}}, "agreement": "The functionals r²SCAN, HSE06 and DD-RSH-CAM agree that this defect can turn positive (a donor level), and that it is stable at a charge of +2, +1 and 0. A level counts here however deep it is, and needn't dope the crystal. Further charges may be stable in each. The one level that can be compared is (+2/+1): r²SCAN, HSE06 and DD-RSH-CAM put it 17%, 20% and 54% of the way up their gaps, and differ by 37% of the gap. Levels that aren't settled in r²SCAN, HSE06 and DD-RSH-CAM are left out of this comparison, and may differ more. These results aren't independent: the hybrids start from r²SCAN's structures and spins, or from each other's, and try no other charge, and r²SCAN takes HSE06's band edges.", "formation_energy_from_the_elements_in_mid_gap": {"about": "The guest comes from its element at 0 K, and any atom that it replaces returns to its own, so no compound limits their chemical potentials. The Fermi level is in the middle of HSE06's gap, and each method has its own lowest charge there. The elements have r²SCAN's structures and magnetic orders in each method, but for weak moments and moves worth under 0.05 eV, and any change that r²SCAN found in a larger supercell is added in each. Unless it's noted otherwise, the r²SCAN and rev-vdW-DF2 values are VASP's, shifted by our DFT code's difference from it on single points in r²SCAN. The HSE06 value comes from the same code and supercells as its levels, with no dispersion forces. The rev-vdW-DF2 value comes from single points in VASP on r²SCAN's structures and spins, at each charge within 0.5 eV of the lowest in r²SCAN. HSE06's and rev-vdW-DF2's formation energies haven't been checked against measurements.", "r²SCAN": {"program": "VASP, shifted towards our DFT code", "charge": 1, "energy_eV": 1.73}, "HSE06": {"no_value": "It isn't settled in this method."}, "rev-vdW-DF2": {"program": "VASP, shifted towards our DFT code", "charge": 1, "energy_eV": 2.24}, "agreement": {"on_the_sign": "they agree", "spread_eV": 0.51, "spread_as_percent_of_the_mean_size": 26}}, "explaining_quantities": {"about": "These are for the first supercell, and the charges that came out stable, except those whose energy is only an estimate. Each functional relaxes from the last one's structure, and stops once it's predicted to gain under 8 meV more (16 in r²SCAN, after its first step), so distances may be a few hundredths of an Å off its own minimum, or still the last one's. One k-point can split bonds that should be equal, by as much as 6% for a soft centre in a narrow gap, and so a splitting of that size doesn't show a real distortion. A guest's move off its site may be false too. Orbitals are Kohn–Sham ones at the supercell's one k-point, which misses the band edges, and count from that functional's own valence-band top with no correction for the cell's charge, so they aren't transition levels. The nearest atoms needn't all be bonded.", "host_band_edges_on_r²SCAN's_structure_with_the_mean_potentials_aligned": {"r²SCAN": {"valence_band_top_eV": 0.0, "conduction_band_bottom_eV": 1.86}, "HSE06": {"valence_band_top_eV": -0.34, "conduction_band_bottom_eV": 2.08}}, "host_static_permittivity_in_r²SCAN_principal_values": [9.5, 9.5, 9.5], "r²SCAN": {"moments_and_shares": "within VASP's atomic spheres", "by_charge": {"+2": {"nearest_atoms_Å": {"Se": [2.42, 2.43, 2.47, 2.47], "Zn": [2.94, 2.96, 2.97, 2.97, 2.98, 3.02]}, "largest_move_of_a_host_atom_Å": 0.21, "the_cell's_moment_μB": 3, "moment_on_the_guest_μB": 2.34, "highest_filled_orbital": {"eV": -0.12, "percent_on_the_guest": 2}, "lowest_empty_orbital": {"eV": 1.04, "percent_on_the_guest": 78}}, "+1": {"no_atom_moved_in_this_functional": true, "nearest_atoms_Å": {"Zn": [2.57, 2.57, 2.58, 2.59], "Se": [2.78, 2.78, 2.8, 2.8, 2.81, 2.83]}, "largest_move_of_a_host_atom_Å": 0.13, "the_cell's_moment_μB": 2, "moment_on_the_guest_μB": 1.88, "highest_filled_orbital": {"eV": 0.27, "percent_on_the_guest": 84}, "lowest_empty_orbital": {"eV": 2.7, "percent_on_the_guest": 12}}}}, "HSE06": {"moments_and_shares": "Hirshfeld's and Voronoi's, in our DFT code", "by_charge": {"+2": {"nearest_atoms_Å": {"Se": [2.43, 2.43, 2.46, 2.46], "Zn": [2.96, 2.98, 2.98, 2.98, 2.98, 3.01]}, "largest_move_of_a_host_atom_Å": 0.19, "the_cell's_moment_μB": 3, "moment_on_the_guest_μB": 2.51, "highest_filled_orbital": {"eV": -0.17, "percent_on_the_guest": 1}, "lowest_empty_orbital": {"eV": 2.22, "percent_on_the_guest": 70}}, "+1": {"nearest_atoms_Å": {"Zn": [2.59, 2.6, 2.61, 2.61], "Se": [2.79, 2.79, 2.81, 2.81, 2.82, 2.83]}, "largest_move_of_a_host_atom_Å": 0.15, "the_cell's_moment_μB": 2, "moment_on_the_guest_μB": 1.89, "highest_filled_orbital": {"eV": -0.14, "percent_on_the_guest": 19}, "lowest_empty_orbital": {"eV": 3.35, "percent_on_the_guest": 8}}}}, "DD-RSH-CAM": {"moments_and_shares": "Hirshfeld's and Voronoi's, in our DFT code", "by_charge": {"+2": {"nearest_atoms_Å": {"Se": [2.46, 2.46, 2.48, 2.49], "Zn": [2.98, 2.99, 2.99, 2.99, 2.99, 3.02]}, "largest_move_of_a_host_atom_Å": 0.19, "the_cell's_moment_μB": 3, "moment_on_the_guest_μB": 2.76, "highest_filled_orbital": {"eV": -0.2, "percent_on_the_guest": 0}, "lowest_empty_orbital": {"eV": 3.83, "percent_on_the_guest": 14}}, "+1": {"nearest_atoms_Å": {"Zn": [2.61, 2.62, 2.62, 2.63], "Se": [2.78, 2.79, 2.8, 2.8, 2.81, 2.82]}, "largest_move_of_a_host_atom_Å": 0.17, "the_cell's_moment_μB": 2, "moment_on_the_guest_μB": 1.95, "highest_filled_orbital": {"eV": -0.16, "percent_on_the_guest": 1}, "lowest_empty_orbital": {"eV": 4.01, "percent_on_the_guest": 8}}}}}, "structure": {"host": {"relaxed_in": "r²SCAN", "relaxed_by": "our DFT code", "cell": {"a": 5.667}, "sites": [["Zn", "4a", 0, 0, 0], ["Se", "4c", 0.25, 0.25, 0.25]], "starting_structure": "a measured one from the Crystallography Open Database"}, "defect_in_r²SCAN": {"supercell_vectors_Å": [[-8.5, 0.0, 8.5], [0.0, 8.5, 8.5], [-8.5, 8.5, 0.0]], "the_16_nearest_atoms_from_the_guest_by_charge_Å": {"+2": [["Se", 1.41, 1.36, -1.42], ["Se", -1.42, 1.36, 1.42], ["Se", -1.41, -1.47, -1.4], ["Se", 1.4, -1.47, 1.41], ["Zn", 0.0, 2.94, 0.0], ["Zn", 2.96, -0.04, 0.0], ["Zn", 0.0, -0.05, -2.97], ["Zn", -0.01, -0.05, 2.97], ["Zn", -2.98, -0.05, 0.01], ["Zn", 0.0, -3.02, 0.0], ["Se", 1.43, 4.21, 1.44], ["Se", -1.44, 4.21, -1.43], ["Se", 4.26, 1.38, 1.44], ["Se", -1.44, 1.38, -4.26], ["Se", -4.27, 1.38, -1.43], ["Se", 1.43, 1.38, 4.27]], "+1": [["Zn", -1.48, 1.48, -1.49], ["Zn", 1.5, 1.47, 1.48], ["Zn", -1.48, -1.51, 1.49], ["Zn", 1.5, -1.5, -1.49], ["Se", 0.01, 2.78, 0.0], ["Se", -2.78, -0.02, 0.0], ["Se", 0.01, -0.02, 2.8], ["Se", 0.01, -0.02, -2.8], ["Se", 2.81, -0.02, 0.0], ["Se", 0.01, -2.83, 0.0], ["Zn", -4.23, 1.41, 1.43], ["Zn", -1.42, 4.23, 1.43], ["Zn", -1.42, 1.41, 4.25], ["Zn", -4.23, -1.45, -1.43], ["Zn", 1.44, 4.24, -1.43], ["Zn", 1.44, 1.41, -4.25]]}}}, "notes": {"on all the methods": ["Charges from +3 to −3 were calculated, in a supercell of 54 atoms whose images lie 12.0 Å apart. There, at one mean-value k-point, away from Γ, VASP relaxed 100 defect structures with PBEsol, and then, with r²SCAN, the best at each charge that the defect held. A relaxation stops, often at its first step in the second functional, once it is predicted to gain under 4 meV more in the first or 8 meV in the second (16 after its first step), and that gain is counted. One that runs out of steps may have up to 50 meV left. The size correction (after Kumagai and Oba) uses a static permittivity of 9.5. Of the structures in PBEsol, 48 began from random places, at charges of +2, +1, 0 and −1. Where PBEsol left other forms near the best there, the lowest few were relaxed in r²SCAN too. Last, eight in PBEsol began from the best structure of a nearby charge. That stage, with its finds carried to nearby charges, lowered the first supercell's own state by 0.16 eV at 0.", "Only its likeliest places and some random ones were calculated, so a lower one may have been missed.", "A guest that takes a host atom's site, and leaves that atom between the others, can count as this defect too, but the search often misses such forms. The values aren't compared with those of the two as separate defects, which may cost less.", "Only the nearest neighbours are listed, so longer bonds may be left out.", "Every value leaves out spin–orbit coupling, which in r²SCAN narrows the host's gap by 0.12 eV (7%).", "The host was relaxed with its symmetry kept. On a coarser k-mesh that both codes took, VASP's gap with the supercell's PAW files differs from our DFT code's in HSE06 by −0.020 eV (−0.8%), and in DD-RSH-CAM by −0.033 eV (−1.1%).", "DD-RSH-CAM's share of exact exchange comes from the electronic permittivity in r²SCAN, and wasn't made self-consistent. Fitted to the screening in the random-phase approximation on r²SCAN's bands, its inverse range is 1.23 Å⁻¹.", "The search can still miss a lower structure. In 91 settled defects of a random sample, twelve further random starting structures at each charge that they held lowered the least energy at some Fermi level by over 0.1 eV in 11, in r²SCAN's first supercell. The median of those falls was 0.4 eV (17% of the gap), and the largest 1.9 eV. Counting unstable charges too, 27 of 424 states fell by over 0.1 eV. This record's values include no such further random structures.", "At a charge of 0, the stage with random starts replaced the search's earlier state, for a gain of under 0.5 eV. That earlier state didn't go on to any larger supercell or hybrid, where it could be the lower. ", "To scale any error here, 0.1 eV is 4.1% of this crystal's gap in HSE06. The tests and other runs of ours that the methods' notes cite mostly used earlier builds of the programs."], "on r²SCAN": ["Aligned by the mean electrostatic potential, HSE06's valence-band top lies 0.34 eV below r²SCAN's, and its conduction-band bottom 0.22 eV above r²SCAN's, whose gap is 1.86 eV with the supercell's settings. Unless it is said below, a deep level stays put while those edges move, so its depth changes by that edge's shift.", "With r²SCAN, VASP also relaxed the states that are stable or nearly so in a larger supercell, of 128 atoms whose images lie 16.0 Å apart, and corrected them likewise. That changed their energies by −0.03 eV at +2, −0.02 eV at +1 and +0.02 eV at 0. The results include those changes, while the structures and the relaxation that follows a capture are the first cell's. Any other charge takes the change of the nearest one that was repeated. Counting from the valence-band top, the first cell alone gave (+2/+1) at 0.40 eV; (+1/0) not settled.", "The level (+1/0) isn't given: a further electron may well be held like the one before it, but this method can't show how deeply. It isn't known whether the defect can turn negative.", "At a charge of +2, with three unpaired electrons and 86% of the atoms' spin on one Co, it has 4 Se at 2.42 to 2.47 Å and 1 Zn at 2.94 Å. At a charge of +1, with two unpaired electrons and 94% of the atoms' spin on one Co, it has 4 Zn at 2.58 Å and 6 Se at 2.78 to 2.83 Å.", "At a charge of −1 it or the atoms near it can rearrange, but the best such structure that was found misses being stable by 0.46 eV where it comes nearest: it has 4 Zn at 2.33 to 2.55 Å and 3 Se at 2.33 to 2.59 Å, and one Zn atom has moved 1.5 Å towards it.", "At a charge of +2 the defect can capture an electron from the conduction-band bottom, which frees 2.00 eV. The atoms then rearrange, by 18.8 amu^½ Å in mass-weighted distance, and give 0.58 eV to phonons, so the emission peaks at 1.43 eV. Of that relaxation, 0.05 eV is the correction for the cell's size, mostly for the ions' polarisation beyond it. The motion and its forces are only those within the cell. An atom moves by 1.5 Å or more, even to the nearest copy of the final structure. Any error in HSE06's gap passes into these energies. So this capture's relaxation probably includes a step from one well to another, which one pair of parabolas doesn't describe, and no phonon energy, Huang–Rhys factor, barrier or width is given. This isn't the light of a transition within Co's own d or f shells, which wasn't calculated. In our tests of an earlier version of this method in GaN, emission peaks were 0.15 to 0.9 eV too low, or 4 to 26% of its gap.", "Where Co has a partly filled d or f shell, its levels are less sure, since r²SCAN misplaces such a shell.", "These further numbers aren't settled. By r²SCAN's own states, at +3, +2, +1, 0, −1, −2 and −3, (+1/0) lies 0.14 eV inside the conduction band.", "These numbers aren't settled, and are only for information. With the Fermi level at the valence-band top, the formation energy came out at 2.91 eV or less at a charge of 0. A bound isn't a run's energy, but that of the next charge with a weakly bound carrier added.", "With the Fermi level at the valence-band top, the formation energy is 9.03 eV at a charge of −2 and 13.18 eV at −3. By these runs those charges are never stable, and in a larger cell the defect may not keep them.", "HSE06 often makes so wide a gap too narrow, by a few tenths of an eV or, in the widest, by over 2 eV, so levels may lie further from one edge or both than is given, and one just inside the true gap may be missed. The edges' error also passes into the formation energies of charged states, and of those with a shallow or localised carrier.", "The chemical potentials rest on energies at 0 K in r²SCAN, by our DFT code, of the elements, the host and any competing phases, each relaxed within its symmetry and searched for lower magnetic states in small cells. Those phases were picked from lists of known and predicted crystals by earlier calculations and learned potentials' estimates, so one may have been missed. Unmeasured cells that seem to be only the host with a little of the guest weren't counted."], "on HSE06": ["Our DFT code then relaxed the perfect cell and eight of the defect's structures in HSE06, on the same lattice. The perfect cell's atoms hardly moved. The valence-band top is the perfect cell's highest level, moved by HSE06's step from its k-point to the true top, and the gap of 2.4 eV is HSE06's by our DFT code.", "At each structure's end our DFT code searched for a lower electronic state, with the net spin free. The atoms were held in that search, so it can miss a state that is lower only once they have moved. At a charge of −3 it found a state 0.07 eV lower, with a net moment of 2.0 μB, which isn't counted, since a carrier is in a band or a wide orbital there, which gains too much by exchange with itself in so small a cell.", "With r²SCAN, VASP also relaxed the states that are stable or nearly so in a larger supercell, of 128 atoms whose images lie 16.0 Å apart, and corrected them likewise. That changed their energies by −0.03 eV at +2, −0.02 eV at +1 and +0.02 eV at 0. HSE06 wasn't run in that cell, and its energies at those charges are given the same changes. Any other charge takes the change of the nearest one that was repeated.", "As the Fermi level rises through the gap, the defect's charge goes from +2 to +1, then 0. (+2/+1) lies 0.49 eV above the valence-band top and 1.93 eV below the conduction-band bottom. (+1/0) isn't settled: at a charge of 0, a further electron may well be held like the one before it, but this method can't show by how much. It isn't known whether the defect can turn negative.", "Counting from the valence-band top, the study from r²SCAN's energies, in the same gap, has (+2/+1) at 0.42 eV; (+1/0) not settled.", "At a charge of +2, with three unpaired electrons and 84% of the atoms' spin on one Co, it has 4 Se at 2.43 to 2.46 Å and 1 Zn at 2.96 Å. At a charge of +1, with two unpaired electrons and 94% of the atoms' spin on one Co, it has 4 Zn at 2.60 Å and 6 Se at 2.79 to 2.83 Å.", "The defect's own relaxation in HSE06 gained 0.01 eV at +2, 0.01 eV at +1, 0.01 eV at 0, 0.03 eV at −1, 0.02 eV at −2 and 0.03 eV at −3.", "At a charge of +2 the defect can capture an electron from the conduction-band bottom, which frees 1.93 eV. The atoms then rearrange, by 18.9 amu^½ Å in mass-weighted distance, and give 0.62 eV to phonons, so the emission peaks at 1.31 eV. Of that relaxation, 0.07 eV is the correction for the cell's size, mostly for the ions' polarisation beyond it. The motion and its forces are only those within the cell. An atom moves by 1.5 Å or more, even to the nearest copy of the final structure. Any error in HSE06's gap passes into these energies. So this capture's relaxation probably includes a step from one well to another, which one pair of parabolas doesn't describe, and no phonon energy, Huang–Rhys factor, barrier or width is given. This isn't the light of a transition within Co's own d or f shells, which wasn't calculated. This hybrid's light, as it's calculated here, wasn't checked against measurement.", "Where Co has a partly filled d or f shell, its levels are less sure, since its starting structures and spins come from semilocal functionals, and a hybrid too can misplace such a shell.", "These further numbers aren't settled. By HSE06's own states, at +2, +1, 0, −1, −2 and −3, (+1/0) lies 0.62 eV inside the conduction band.", "HSE06 often makes so wide a gap too narrow, by a few tenths of an eV or, in the widest, by over 2 eV, so levels may lie further from one edge or both than is given, and one just inside the true gap may be missed."], "on DD-RSH-CAM": ["Our DFT code then relaxed the perfect cell and eight of the defect's structures in DD-RSH-CAM, on the same lattice. The perfect cell's atoms hardly moved. The valence-band top is the perfect cell's highest level, moved by DD-RSH-CAM's step from its k-point to the true top, and the gap of 3.1 eV is DD-RSH-CAM's by our DFT code. DD-RSH-CAM's share of exact exchange falls from 100% at short range to 16% at long range, which is the inverse of the crystal's electronic permittivity, and is half way between at 0.4 Å.", "At each structure's end our DFT code searched for a lower electronic state, with the net spin free. The atoms were held in that search, so it can miss a state that is lower only once they have moved. At a charge of −1 the state that counts is that search's, with two unpaired electrons, and lies 1.82 eV below the state with no net spin from which the search began, which is part of its gain on relaxing. At a charge of −3 it found a state 1.29 eV lower, with a net moment of 2.0 μB, which isn't counted, since a carrier is in a band or a wide orbital there, which gains too much by exchange with itself in so small a cell.", "With r²SCAN, VASP also relaxed the states that are stable or nearly so in a larger supercell, of 128 atoms whose images lie 16.0 Å apart, and corrected them likewise. That changed their energies by −0.03 eV at +2, −0.02 eV at +1 and +0.02 eV at 0. DD-RSH-CAM wasn't run in that cell, and its energies at those charges are given the same changes. Any other charge takes the change of the nearest one that was repeated.", "As the Fermi level rises through the gap, the defect's charge goes from +2 to +1, then 0. (+2/+1) lies 1.66 eV above the valence-band top and 1.42 eV below the conduction-band bottom. (+1/0) isn't settled: at a charge of 0, a further electron may well be held like the one before it, but this method can't show by how much. It isn't known whether the defect can turn negative.", "Counting from the valence-band top, the study from r²SCAN's energies, in HSE06's gap of 2.4 eV, has (+2/+1) at 0.42 eV; (+1/0) not settled. That puts (+2/+1) 2.00 eV below HSE06's conduction-band bottom.", "At a charge of +2, with three unpaired electrons and 92% of the atoms' spin on one Co, it has 4 Se at 2.47 Å and 5 Zn at 2.99 Å. At a charge of +1, with two unpaired electrons and 96% of the atoms' spin on one Co, it has 4 Zn at 2.62 Å and 6 Se at 2.78 to 2.82 Å.", "The defect's own relaxation in DD-RSH-CAM gained 0.04 eV at +2, 0.03 eV at +1, 0.33 eV at 0, 2.12 eV at −1, 0.20 eV at −2 and 0.16 eV at −3.", "At a charge of +1 the defect can capture a hole from the valence-band top, which frees 1.66 eV. The atoms then rearrange, by 19.1 amu^½ Å in mass-weighted distance, and give 0.58 eV to phonons, so the emission peaks at 1.08 eV. Of that relaxation, 0.17 eV is the correction for the cell's size, mostly for the ions' polarisation beyond it. The motion and its forces are only those within the cell. An atom moves by 1.5 Å or more, even to the nearest copy of the final structure. Any error in DD-RSH-CAM's gap passes into these energies. So this capture's relaxation probably includes a step from one well to another, which one pair of parabolas doesn't describe, and no phonon energy, Huang–Rhys factor, barrier or width is given. This isn't the light of a transition within Co's own d or f shells, which wasn't calculated. This hybrid's light, as it's calculated here, wasn't checked against measurement.", "Where Co has a partly filled d or f shell, its levels are less sure, since its starting structures and spins come from semilocal functionals, and a hybrid too can misplace such a shell.", "These further numbers aren't settled. By DD-RSH-CAM's own states, at +2, +1, 0, −1, −2 and −3, (+1/0) lies 0.91 eV inside the conduction band."]}, "run_times": ["HSE06 single point, with a search for lower states, in our DFT code (54 atoms): 13 s on one H200.", "HSE06 relaxation, with a search for lower states, in our DFT code (54 atoms): 11 s on one H200.", "HSE06 band edges of the host in our DFT code (2 atoms): 9 s on 16 vCPUs (Intel Xeon).", "HSE06 relaxation, with a search for lower states, in our DFT code, 9 runs (55 atoms): 436 to 3,834 s each on 8 vCPUs (AMD EPYC, Intel Xeon).", "DD-RSH-CAM single point, with a search for lower states, in our DFT code (54 atoms): 21 s on one H200.", "DD-RSH-CAM relaxation, with a search for lower states, in our DFT code (54 atoms): 12 s on one H200.", "DD-RSH-CAM band edges of the host in our DFT code (2 atoms): 11 s on 16 vCPUs (Intel Xeon).", "DD-RSH-CAM relaxation, with a search for lower states, in our DFT code, 8 runs (55 atoms): 1,541 to 8,913 s each on 8 vCPUs (AMD EPYC, Intel Xeon).", "HSE06 single point, with a search for lower states, in our DFT code (55 atoms): 1,436 s on 8 vCPUs (AMD EPYC).", "DD-RSH-CAM single point, with a search for lower states, in our DFT code (55 atoms): 1,911 s on 8 vCPUs (AMD EPYC).", "HSE06 single point of a reference in our DFT code (2 atoms): 239 s on 8 vCPUs (AMD EPYC).", "r²SCAN single point, with a search for lower states, in our DFT code, 3 runs (54 to 55 atoms): 44 to 147 s each on 8 vCPUs (AMD EPYC).", "r²SCAN single point of a reference in our DFT code (2 atoms): 28 s on 8 vCPUs (AMD EPYC)."]}